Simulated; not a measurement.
{"formula": "La4RhPS2", "space_group": "P2/m", "property": "Bader charges", "method": {"name": "r²SCAN+rVV10, with Bader's analysis of the density", "program": "our DFT code", "known_error": "In our tests on over 100 crystals, our DFT code's and VASP's mean charges of an element differed by 0.01 e in the median, and by about 0.3 e at most, in perchlorates, where our DFT code's match a calculation with all the electrons."}, "notes": ["A Bader charge is not an oxidation state: in a salt it's usually smaller, and in an alloy it also counts how the atoms share the space.", "Our own script averages the atoms' charges, and gives any maximum of the density on a bond between two like atoms of a non-metal or metalloid to those atoms.", "Electrons between the atoms, as in an electride, count as an atom's unless the density has a maximum there."], "values": {"mean_charges_e": {"La": 1.6, "Rh": -1.7, "P": -1.8, "S": -1.46}, "mean_basin_volumes_Å3": {"La": 22.4, "Rh": 31.2, "P": 31.1, "S": 29.4}}, "structure": {"cell": {"a": 7.298, "b": 4.161, "c": 7.309, "beta": 108.29}, "sites": [["La", "2m", 0.2386, 0, 0.7546], ["La", "2n", 0.2439, 0.5, 0.2473], ["Rh", "1a", 0, 0, 0], ["P", "1f", 0, 0.5, 0.5], ["S", "1e", 0.5, 0.5, 0], ["S", "1g", 0.5, 0, 0.5]], "relaxed_in": "r²SCAN+rVV10", "starting_structure": "a calculated one from the Alexandria database"}, "ground_state": {"method": "r²SCAN+rVV10", "program": "our DFT code", "energy_above_hull_meV_per_atom": 98, "magnetic_order": "none"}, "run_times": {"this_property": ["Our DFT code, r²SCAN+rVV10 single point with Bader charges (8 atoms, 420 k-points): 25 s on 16 vCPUs (Intel Xeon)."]}}